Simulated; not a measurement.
{"formula": "Na3Mn3FeS8", "space_group": "R-3m", "property": "band gap", "method": {"name": "HSE06, without phonons or spin–orbit coupling", "program": "dft", "known_error": "In our tests HSE06 and r²SCAN disagreed on which magnets are half-metals, as on Co₂MnSi and Co₂FeSi, and we have no test of one spin's gap against measurement."}, "notes": ["HSE06 exaggerates a metal's splitting of the spins, and can make a half-metal of one that really has no such gap, or no moments.", "The calculation keeps the crystal's symmetry, so it could miss a gap that needs orbitals or charges to order, or atoms to pair.", "The remaining notes are on the crystal's structure and ground state.", "Without a U, r²SCAN can turn an insulating sulfide or selenide with moments into a metal, as r²SCAN did GaV₄S₈ in our tests, though most such metals had no gap in HSE06 either.", "r²SCAN can give a metal moments that are too large, or that the real one lacks, and can choose the wrong order."], "values": {"band_gap_eV": 0.0, "gap_of_one_spin_eV": 2.34}, "structure": {"cell": {"a": 7.067, "c": 19.814}, "sites": [["Na", "9d", 0.5, 0, 0.5], ["Mn", "9e", 0.5, 0, 0], ["Fe", "3a", 0, 0, 0], ["S", "6c", 0, 0, 0.2633], ["S", "18h", 0.1701, 0.8299, 0.0654]], "relaxed_in": "r²SCAN", "starting_structure": "a calculated one from the Alexandria database"}, "ground_state": {"method": "r²SCAN", "program": "dft", "energy_above_hull_meV_per_atom": 57, "band_gap_eV": 0.0, "magnetic_order": "ferrimagnetic"}, "notes_on_the_results": {"notes": ["It is a half-metal in HSE06: the minority spin has a gap of 2.34 eV, with the Fermi level about 0.4 eV above the gap's lower edge.", "In r²SCAN it isn't a half-metal."]}, "run_times": {"this_property": ["HSE06 single point with band energies (15 atoms, 4×4×4 k-mesh, bands at 5 k-points, spin-polarised): 1.9 min on 16 vCPUs (Intel Xeon).", "HSE06 single point with band energies (15 atoms, 4×4×4 k-mesh, bands at 5 k-points, spin-polarised): 81 s on 32 vCPUs (Intel Xeon).", "PBEsol+U single point, 6 runs (15 atoms, 2×2×2 k-mesh, spin-polarised): 8 to 16 s each on 4 vCPUs (Intel Xeon), summing to 80 s.", "PBEsol+U search for the lowest filling of the orbitals (15 atoms, 2×2×2 k-mesh, spin-polarised, light settings): 11 s on 4 vCPUs (Intel Xeon).", "Together these used 80 vCPU-minutes."]}}